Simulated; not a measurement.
{"formula": "GeO2", "space_group": "P3_121", "property": "quasiparticle band gap", "method": {"name": "G₀W₀ from r²SCAN, without phonons or spin–orbit coupling, but for the values that name the coupling", "program": "dft", "known_error": "In our tests on 25 oxides such as SnO₂, CaO and LaAlO₃, G₀W₀ from r²SCAN missed 12 measured band gaps by 0.4 eV on average, either way, and lay 0.3 above 13 edges of absorption."}, "notes": ["For the gap with spin–orbit coupling, each band edge is moved as the coupling moves it in r²SCAN.", "Excitons absorb light below this gap: by some tens of meV in a covalent semiconductor, by up to several tenths of an eV in an oxide, and by 1 to 4 eV where molecular ions or separate groups, such as NO₂⁻ or VO₄³⁻, hold them.", "The DFT code gives the quasiparticle levels, and our own scripts extrapolate them in plane waves and k-points and interpolate them onto a denser mesh of k-points.", "The remaining notes are on the crystal's structure and ground state.", "A real form can lie above another if it is made at high pressure or temperature. DFT can also misrank two forms, as r²SCAN puts rutile above anatase, and hcp Co above bcc."], "caution": "Some of these results are doubtful; see the notes after them.", "values": {"band_gap_eV": 6.7, "gap_type": "indirect, but nearly direct", "valence_top_at": "K", "conduction_bottom_at": "Γ", "least_direct_gap_eV": 6.78, "least_direct_gap_at": "Γ", "numerical_error_eV": 0.07, "quasiparticle_weight_at_valence_top": 0.79, "quasiparticle_weight_at_conduction_bottom": 0.85, "gap_between_the_same_states_in_r²SCAN_eV": 4.22, "gap_between_the_same_states_with_bare_exchange_eV": 14.3, "band_gap_with_spin_orbit_eV": 6.7, "least_direct_gap_with_spin_orbit_eV": 6.78}, "measured": ["Measured: band gap 6.6 eV (hexagonal, quartz type)."], "structure": {"cell": {"a": 4.988, "c": 5.675}, "sites": [["Ge", "3a", 0.451, 0, "1/3"], ["O", "6c", 0.093, 0.6968, 0.4232]], "relaxed_in": "r²SCAN", "starting_structure": "a measured one from the Crystallography Open Database"}, "ground_state": {"method": "r²SCAN", "program": "dft", "energy_above_hull_meV_per_atom": 58, "band_gap_eV": 4.22, "magnetic_order": "none"}, "notes_on_the_results": {"notes": ["Other k-points, in another valley or along a flat band, lie so near an edge in energy that whether the gap is direct is too close to tell.", "On 64 k-points, with the screening and the empty bands cut off at 100 eV, G₀W₀'s gap is an unconverged 6.38 eV. Extrapolating the mesh, from 18 and 64 points, changes that by −0.01 eV. Extrapolating the basis, by runs with harder PAW files and cutoffs of up to 260 eV on a coarser mesh, and by a remainder that is fitted to higher cutoffs in small cells, changes it by +0.33 eV. An edge lies between the mesh's points, where the correction is interpolated. The numerical error is about ±0.07 eV, mostly from the basis.", "Spin–orbit coupling changes r²SCAN's gap by under 0.02 eV.", "The remaining notes are on the crystal's structure and ground state.", "The crystal lies 58 meV per atom above another structure of this formula, one from the Materials Project in space group P4_2/mnm."]}, "run_times": {"this_property": ["G₀W₀@r²SCAN quasiparticle energies with their ground state, 6 runs (9 atoms): from 21 s (9 k-points, 317 bands, 100 eV screening cutoff) to 13 min (4×4×4 k-mesh, 317 bands, 100 eV screening cutoff) on 4 vCPUs, summing to 27 min.", "r²SCAN single point with band energies (9 atoms, 100 k-points, bands at 14 k-points): 5 s on 4 vCPUs (AMD EPYC).", "r²SCAN+SOC single point with band energies (9 atoms, 100 k-points, with a search for the band edges): 39 s on 16 vCPUs (AMD EPYC).", "Together these used 2.0 vCPU-hours."]}}